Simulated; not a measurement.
{"formula": "SrCu6Si2", "space_group": "P4/mmm", "property": "relaxed structure and formation energy", "method": {"name": "r²SCAN", "program": "dft", "known_error": "On alloys and other crystals with few anions or none in our tests, it missed measured formation enthalpies by 0.05 eV per atom and volumes by 1.5% on average. Its competing phases and elements may have used any of our builds. Put on one zero, their energies agreed within 0.13 meV per atom in nine of ten, but about one magnetic run in fifty ended in another state."}, "notes": ["A learned potential took the relaxation's first steps, and DFT finished it. No distortion of lower symmetry was looked for, except any that an order of spins or orbitals brings, so the crystal may be unstable against one.", "The hull is built from a list of measured and predicted phases of these elements, in the same method. Most of those were relaxed by a learned potential and then loosely by DFT, which in a few left the potential's cell as it was.", "In our tests the cohesive energies of 22 transition metals missed by 0.4 eV per atom on average, and a compound carries its elements' errors in proportion.", "The states at the Fermi level are averaged over about 0.1 eV.", "A label such as Cu1 counts that element's sites, in the structure's order.", "The formation energy is relative to fcc Sr (ferromagnetic in r²SCAN, unlike the real metal; the moments lower that metal by about 8 meV per Sr atom), fcc Cu and diamond Si.", "Our list of phases has no other structure of this formula, so none was compared."], "structure": {"cell": {"a": 4.158, "c": 7.659}, "sites": [["Sr", "1a", 0, 0, 0], ["Cu", "1b", 0, 0, 0.5], ["Cu", "1d", 0.5, 0.5, 0.5], ["Cu", "4i", 0, 0.5, 0.3203], ["Si", "2h", 0.5, 0.5, 0.1654]], "relaxed_in": "r²SCAN", "before_relaxation": {"source": "a calculated one from the Alexandria database", "space_group": "P4/mmm", "cell": {"a": 4.206, "c": 7.695}, "sites": [["Sr", "1a", 0, 0, 0], ["Cu", "1b", 0, 0, 0.5], ["Cu", "1d", 0.5, 0.5, 0.5], ["Cu", "4i", 0, 0.5, 0.3175], ["Si", "2h", 0.5, 0.5, 0.1634]]}}, "values": {"formation_energy_eV_per_atom": -0.18, "energy_above_hull_meV_per_atom": 42, "cohesive_energy_eV_per_atom": 4.01, "band_gap_eV": 0.0, "states_at_fermi_level_per_eV_per_atom": 0.29, "unenhanced_sommerfeld_coefficient_mJ_per_K2_per_mol_of_atoms": 0.68, "density_g_per_cm3": 6.58, "volume_Å3_per_atom": 14.71, "magnetic_order": "none", "dimensions_of_bonding": 3, "is_polar": false, "nearest_neighbours_Å": {"Cu–Si": 2.39, "Cu–Cu": 2.49, "Sr–Si": 3.2}, "neighbours": {"Sr": "8 Si at 3.20 Å and 8 Cu at 3.22 Å", "Cu1": "12 Cu (8 at 2.49 and 4 at 2.94 Å)", "Cu2": "12 Cu (8 at 2.49 and 4 at 2.94 Å) and 2 Si at 2.56 Å", "Cu3": "2 Si at 2.39 Å, 9 Cu (4 at 2.49, 1 at 2.75 and 4 at 2.94 Å) and 2 Sr at 3.22 Å", "Si": "5 Cu (4 at 2.39 and 1 at 2.56 Å), 1 Si at 2.53 Å and 4 Sr at 3.20 Å"}, "lowest_mixture_of_other_formulas": [{"formula": "Cu", "share_of_atoms": 0.422}, {"formula": "SrCu9Si4", "space_group": "I4/mcm", "share_of_atoms": 0.311, "formation_energy_eV_per_atom": -0.243, "structure_is_from": "the Materials Project"}, {"formula": "Sr2CuSi3", "space_group": "Fmmm", "share_of_atoms": 0.267, "formation_energy_eV_per_atom": -0.549, "structure_is_from": "OQMD"}], "energy_above_that_mixture_meV_per_atom": 42}, "notes_on_the_results": {"notes": ["The relaxed crystal is itself among the listed phases, one from Alexandria.", "No lower state came from starting with parallel spins."]}, "run_times": {"relaxation_and_ground_state": ["The learned potential PET-MAD, first guess at the structure, which DFT may not use (9 atoms): 15 s on 4 vCPUs (AMD EPYC).", "r²SCAN single point, 5 runs (9 atoms): from 7 s (294 k-points, light settings) to 13 s (294 k-points, spin-polarised, light settings) on 4 vCPUs, summing to 47 s.", "r²SCAN relaxation, 2 runs (9 atoms): 13 s (648 k-points, 4 steps) and 16 s (294 k-points, 5 steps) on 4 vCPUs (Intel Xeon 6975P-C).", "r²SCAN single point with band energies (9 atoms, 384 k-points, bands at 165 k-points): 8 s on 4 vCPUs (AMD EPYC 9R45).", "Together these used 6.6 vCPU-minutes."]}}